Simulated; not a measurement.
{"film": "amorphous In–Ga–Zn oxide (In:Ga:Zn = 4:2:3)", "defect": "one added H", "method": "Plane-wave PAW DFT in VASP 6.6.1, with the potentials In_d, Ga_d_GW, Zn, O and H, at 450 eV, in a periodic amorphous cell of about 72 metal atoms, made self-consistent at the one k-point (¼, ¼, ¼). Each run begins with a rough one in PBEsol, which in a charged cell gives a BRMIX warning, as it starts from neutral atoms. Every run is a single point at a structure that r²SCAN relaxed in our DFT code, in a cell that a learned potential had quenched. A defect's structure is a minimum from a search about one site. It needn't be the lowest there, nor its charge the stable one. The cell has one defect for about 100 O, and a uniform background cancels any charge. Its O are matched to the perfect film's by the least movement, which also names any vacant site, and a distance from the defect is from the nearest of that site and its H. r²SCAN and LAK are meta-GGAs, and HSE06 is a screened hybrid. A shift is a core electron's binding energy, as XPS sees it, less its element's mean in the perfect cell. An initial-state shift has no hole, and is that of the depth of r²SCAN's 1s level, for the metals too. A shift with the hole comes from the cost in total energy of taking an electron from one atom's O 1s, In 3d, Ga 2p or Zn 2p shell and out of the cell, while the valence electrons relax, without spin, and the atoms and the other core electrons are held. That cost less the 1s level's depth is set against its mean over eight O, or two atoms of that metal, drawn at random from the perfect cell, and the difference is added to the initial-state shift. A defect's cell is aligned with the perfect one on the levels of the half of the atoms that lie furthest from the defect. The atoms described are any hydroxyl's O, the nearest metal to any H on metal and, where electrons are trapped, the nearby metal or pair of metals whose spheres gain most s electrons in r²SCAN. Beside an H, those must also match the metals that hold the electrons in our DFT code. If that leaves no O or no metal, the most changed one is added, which is that within 4 Å whose 1s level the defect moves most, up or down. In, Ga and Zn count as bonded to O within 2.65, 2.35 and 2.5 Å, and to H within 2.45, 2.2 and 2.25, and H to O within 1.3.", "film's_making": "The film is modelled by 6 cubic, periodic and stoichiometric cells of 168 atoms, with no surface and no hydrogen of their own. A learned potential cooled each from a melt, at 10 K/ps from 1,900 to 700 K, at no pressure. 2 more of this film's cells were dropped for beginning to crystallise. r²SCAN relaxed the cells to zero pressure, though a cube keeps a shear stress of about 1 GPa, and aged them: it put a vacancy (neutral, and +2) or a proton at each O, or a hydride beside each metal atom, relaxed, undid that and relaxed again, and kept any form that was over 0.04 eV lower with no O–O or metal–metal bond. A wider search can still find lower ones. A sputtered or ALD film isn't made so, and its structure may differ.", "known_errors": "An initial-state shift can have the wrong sign beside a defect: in our first 450 or so defects, r²SCAN's hole added 0.4 to 1.0 eV at a hydroxyl, and took 0.3 to 1.0 eV from a metal with trapped electrons, 0.2 ± 0.1 from a hydride's metal and 0.1 ± 0.2 from an O beside a vacancy. Beside a charged defect that was alone, with no free carriers, the shifts would be roughly 0.2 eV higher for each positive charge and lower for each negative one, which can be 100% of them, and that isn't added. The few drawn atoms leave the zero of the shifts with a hole unsure by about 0.04 eV, or 8% of a shift of 0.5 eV. In five defects' cells, a cutoff of 600 eV or four k-points moved r²SCAN's shifts by at most 0.01 eV, or 2% of their mean size. Between gases, such shifts were within about 5% of those of PySCF with all electrons, though each metal had only two or three gases. No larger cell was tried, and no second code has repeated a film.", "lab_check": "Against hydroxyls' measured O 1s shifts in eight crystalline hydroxides and oxyhydroxides, r²SCAN's were 14% (0.16 eV) off on average, mostly too small, which passes our bar of 25%. LAK's and HSE06's were 12% off. In amorphous InGaZnO₄, ZnGa₂O₄ and ZnAl₂O₄, seven separations of O 1s from a metal's line, less the same in that metal's own oxide, were 92% (0.23 eV) off in r²SCAN, which misses that bar, though the sources themselves scatter by 0.1 to 0.3 eV. The shifts of metal–metal bonds in GaSe and InSe had the right sign and were 33% too small, but are too few for a test. No shift at a vacancy or a hydride was checked.", "series": "XPS shifts: added H atoms in amorphous In–Ga–Zn oxide (In:Ga:Zn = 4:2:3)", "cell": {"name": "cell 4, site 127", "atoms_with_no_defect": "In32 Ga16 Zn24 O96", "side_Å": 12.96, "film's_density_g/cm³": 6.04}, "charge": "−1", "hydrogen_is": "a hydroxyl", "atoms_within_4_Å_of_the_defect_or_described_below,_by_their_numbers_in_this_cell,_xyz_in_Å": "H 168: 0.00 0.00 0.00; O 104: -0.81 0.55 0.05; O 127: 0.58 -1.06 1.77; O 155: 2.20 -0.05 -0.38; Zn 52: 0.24 2.29 0.12; Zn 66: -1.38 -0.34 1.81; Zn 59: 1.45 -0.75 -1.95; In 2: -1.98 -0.01 -1.83; O 162: 0.52 -2.34 -1.26; O 133: -0.12 0.48 -2.67; In 4: 2.61 -0.37 1.69; In 15: 1.15 -2.90 0.71; O 145: -2.39 -1.88 -1.11; In 21: 2.70 1.97 -0.74; O 81: 0.05 2.76 2.09; Ga 39: -1.11 -3.16 -1.25; O 100: -3.35 -0.55 1.30; Zn 71: -0.42 2.39 -2.80; O 98: -0.75 3.46 -1.11; O 157: 2.52 1.42 2.65; O 118: -3.52 1.17 -1.30; O 117: -1.96 0.85 3.31; O 141: -1.61 -2.05 2.96; Ga 32: 0.96 1.79 3.40", "about_this_form": ["In r²SCAN this form's highest filled level lies over the conduction edge or within 0.3 eV of it, so in a larger cell the band may take its electrons.", "Its H is bonded as at charge +1, and metals nearby trap the two further electrons. Except in Ga-rich films with no In, such forms nearly always lie over their site's form at +1 in HSE06, even with the Fermi level at the conduction edge."], "atoms": [{"line": "O 1s of atom 104", "is": "a hydroxyl's O", "neighbours_(and_how_many_O_each_metal_has)": "Zn at 2.02 Å (3 O), Zn at 2.06 Å (5 O), In at 2.29 Å (5 O); H at 0.978 Å", "from_the_defect_Å": 0.98, "in_the_perfect_film": "Zn at 1.93 Å (4 O), Zn at 1.96 Å (5 O), In at 2.12 Å (5 O), Zn at 2.32 Å (5 O)", "moved_from_there_Å": 0.65, "initial-state_shift_in_r²SCAN_eV": 0.84, "of_which_the_change_from_the_perfect_film_eV": 1.38, "shift_with_the_hole_eV": {"r²SCAN": 1.38, "LAK": 1.51, "HSE06": 1.35}}, {"line": "In 3d of atom 21", "is": "a metal with a share of the trapped electrons", "neighbours": "O at 2.08, 2.11 and 2.13 Å; nearest metal Zn at 2.63 Å", "from_the_defect_Å": 3.43, "in_the_perfect_film": "O at 2.07, 2.09, 2.14, 2.17 and 2.27 Å; nearest metal In at 3.20 Å", "moved_from_there_Å": 1.5, "s_electrons_gained_in_r²SCAN": 0.15, "initial-state_shift_in_r²SCAN_eV": -0.25, "of_which_the_change_from_the_perfect_film_eV": -0.03, "shift_with_the_hole_eV": {"r²SCAN": -0.91, "LAK": -1.0, "HSE06": -1.01}}, {"line": "Zn 2p of atom 52", "is": "a metal with a share of the trapped electrons", "neighbours": "O at 1.96, 2.02 and 2.04 Å; nearest metal In at 2.63 Å", "from_the_defect_Å": 2.3, "in_the_perfect_film": "O at 1.93, 2.03, 2.04 and 2.11 Å; nearest metal Zn at 3.10 Å", "moved_from_there_Å": 0.59, "s_electrons_gained_in_r²SCAN": 0.09, "initial-state_shift_in_r²SCAN_eV": 0.82, "of_which_the_change_from_the_perfect_film_eV": 0.53, "shift_with_the_hole_eV": {"r²SCAN": 0.06, "LAK": 0.01, "HSE06": -0.03}}], "other_atoms_within_4_Å": {"columns": "the atom (and its neighbours), its distance from the defect in Å, its initial-state shift in r²SCAN, and the change in that from the perfect film, in eV", "rows": ["O 127 (In3Zn) 2.14 -0.38 -0.17", "O 155 (In2Zn, was In2Zn2) 2.23 -0.83 -1.18", "Zn 66 (5 O) 2.31 -0.29 0.24", "Zn 59 (4 O) 2.54 0.01 -0.27", "In 2 (5 O) 2.69 0.15 0.19", "O 162 (InGaZn) 2.71 -0.08 -0.19", "O 133 (In2Zn2) 2.72 0.40 -0.10", "In 4 (6 O) 3.13 -0.95 -0.64", "In 15 (6 O) 3.20 -0.07 -0.11", "O 145 (In2Ga) 3.24 0.14 -0.15", "O 81 (InGaZn2) 3.47 0.81 -0.08", "Ga 39 (4 O) 3.58 0.08 -0.18", "O 100 (In2Zn2) 3.63 -0.32 0.19", "Zn 71 (4 O) 3.70 0.39 0.08", "O 98 (InZn3) 3.71 0.15 -0.17", "O 157 (InGaZn) 3.92 -0.58 -0.23", "O 118 (In2Zn, was In2Zn2) 3.93 0.05 -0.21", "O 117 (InZn2) 3.94 -0.50 0.09", "O 141 (In2GaZn) 3.95 -0.43 -0.01", "Ga 32 (4 O) 3.96 -0.02 -0.02"]}, "initial-state_shifts_in_r²SCAN_of_the_cell's_95_O_other_than_a_hydroxyl's": {"mean_change_from_the_perfect_film_of_the_12_within_4_Å_eV": -0.18, "greatest_eV": {"here": 0.81, "at_the_same_sites_in_the_perfect_film": 0.89}, "number_over_+0.8_eV": {"here": 1, "at_the_same_sites_in_the_perfect_film": 2}}, "rough_addition_to_the_shifts_beside_the_defect_if_it_were_alone,_with_no_background_or_free_carriers,_as_a_point_charge_in_the_film's_calculated_static_permittivity_eV": -0.2, "mean_seconds_for_one_hole_on_16_vCPUs,_with_the_last_two_starting_from_r²SCAN's_orbitals": {"the start in PBEsol": 290, "r²SCAN": 452, "LAK": 743, "HSE06": 3245}, "run_times": ["r²SCAN ground state, with core levels and field gradients, in VASP, 2 runs (168 to 169 atoms): 431 to 507 s each on 16 vCPUs (AMD EPYC, Intel Xeon).", "single points with a core hole in r²SCAN, then LAK, then HSE06, in VASP, 3 runs (169 atoms): 3,967 to 5,495 s each on 16 vCPUs (AMD EPYC).", "LAK ground state, with core levels and field gradients, in VASP (169 atoms): 952 s on 16 vCPUs (AMD EPYC).", "HSE06 ground state, with core levels and field gradients, in VASP (169 atoms): 3,837 s on 16 vCPUs (Intel Xeon)."]}